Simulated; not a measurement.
{"formula": "PuBr2Cl2", "space_group": "Cmmm", "property": "refractive index and optical absorption", "method": {"name": "r²SCAN+rVV10 by independent particles, moved to HSE06's gap, without excitons, local fields, phonons or spin–orbit coupling", "program": "dft", "known_error": "We have no test on magnets, and in our tests on 54 other crystals with direct gaps over 1.2 eV, it missed the refractive index measured below the gap by 3% on average."}, "notes": ["Spin–orbit coupling, which is left out, splits a partly filled f shell, and may change the gap and this spectrum markedly.", "The onsets share the error of HSE06's gap. We have no test on such magnets, and in our tests on four magnetic dioxides of actinides HSE06 missed the measured gap by 0.3 eV on average.", "Coordinates of k are in the reciprocal axes of the conventional cell.", "The remaining notes are on the crystal's structure and ground state.", "A partly filled 5f shell has several states in r²SCAN, and a calculation can end in one that is up to 0.1 eV per atom above the lowest, with another gap and another ranking of the magnetic orders.", "r²SCAN puts the filled 5f levels of plutonium too high and the empty ones too low, so the real gap may be much wider than r²SCAN's, as it was by 1.5 to 2 eV in our tests of three dioxides.", "With spin–orbit coupling a gap in r²SCAN+rVV10 is usually too narrow, so it needn't be nearer the real one than the gap without.", "r²SCAN+rVV10 can choose the wrong magnetic order, or give one to a crystal that really has none."], "caution": "Some of these results are doubtful; see the notes after them.", "structure": {"cell": {"a": 8.383, "b": 8.68, "c": 4.31}, "sites": [["Pu", "2a", 0, 0, 0], ["Br", "4h", 0.2192, 0, 0.5], ["Cl", "4i", 0, 0.2877, 0]], "relaxed_in": "r²SCAN+rVV10", "starting_structure": "a calculated one from the Open Quantum Materials Database"}, "values": {"refractive_index_at_long_wavelengths": 2.02, "electronic_permittivity": 4.07, "refractive_index_at_589_nm": 2.18, "refractive_index_at_589_nm_by_polarisation": {"along a": 1.99, "along b": 2.3, "along c": 2.23}, "birefringence_at_long_wavelengths": 0.209, "birefringence_at_589_nm": 0.315, "abbe_number": null, "onset_of_direct_absorption_at_1_per_μm_eV": 2.42, "onset_above_band_gap_eV": 0.31, "onset_of_direct_absorption_at_10_per_μm_eV": 2.54, "direct_absorption_at_589_nm_per_μm": 0, "efficiency_of_an_ideal_solar_cell_0.5_μm_thick_by_direct_absorption_percent": 12.3}, "ground_state": {"method": "r²SCAN+rVV10", "program": "dft", "energy_above_hull_meV_per_atom": 64, "magnetic_order": "ferromagnetic", "kind_of_order_is_decided_in_this_method": false}, "notes_on_the_results": {"notes": ["Every transition is moved up by 1.19 eV, which makes the least direct gap 2.34 eV, as in HSE06. The band gap in HSE06 is 2.12 eV, and without phonons nothing is absorbed between the two.", "The transition across r²SCAN+rVV10's least direct gap, at the zone-boundary point k = (0, 0, 0.5), is forbidden or nearly so: its Kane energy 2|p|²/m is under 0.01 eV. The first transition at that point whose mean Kane energy is 1 eV or more lies 2.93 eV higher.", "Some polarisation reaches 1 per μm at 2.39 eV, and at 2.47 eV all of them do, a spread of 0.08 eV. By axis, it is first reached at 2.47 eV along a, 2.39 eV along b and 2.47 eV along c.", "Up to 9 eV, the mean ε₂, smoothed by 0.1 eV, has 5 peaks, of which the lowest in energy and the most prominent are 1.6 at 3.0 eV, 3.9 at 5.2 eV, 3.1 at 6.5 eV and 2.9 at 7.8 eV.", "The mean index rises by 0.2476 from 656 to 486 nm, for an Abbe number of 4.8, which doesn't count, since the crystal absorbs at or near those wavelengths.", "Sunlight (AM1.5G) offers 12.1 mA/cm² above the band gap of 2.12 eV, of which a film 500 nm thick on a mirror, with no reflection at its front, absorbs 7.4 by direct transitions. With only the radiative loss of a perfect absorber with that gap, a film's efficiency would be 12.3%. That is as uncertain as the absorption near the edge.", "The shift exceeds the gap that it corrects, so the strength of the absorption near the edge is uncertain. Where that absorption is strong, the index is uncertain too, even at long wavelengths. In a magnet one shift for all transitions is crude, and those within an ion's own shell, which colour many such crystals, are missing. Local fields would lower the index and the absorption most for light polarised perpendicular to its chains. With Pu, spin–orbit coupling could lower the edge by anything from almost nothing to about 1.2 eV, and no value from this spectrum is corrected for that. If p, d or f levels of Pu form a band edge, spin–orbit coupling mixes them, which can brighten a weak or forbidden transition, though not one that parity forbids, and can shrink the spread between polarisations. r²SCAN+rVV10 misplaces the f levels of Pu, so the transitions from or to them are unreliable.", "The remaining notes are on the crystal's structure and ground state.", "The crystal's relaxation began in space group Immm with 10 atoms in the primitive cell, and ended within 0.03 Å of the higher symmetry of space group Cmmm.", "The ground state's moments on plutonium are the spins alone, without the orbital moments that spin–orbit coupling brings. The real moments on plutonium, and their order, may be quite different, or they may vanish.", "The magnetic order is undecided, since the lowest states are too close to rank with confidence.", "The gap depends on the order: in r²SCAN+rVV10 and on the same k-points, another state, with opposed spins and no net moment, has a gap that is 0.09 eV wider."]}, "run_times": {"this_property": ["HSE06 single point with band energies, 2 runs (5 atoms, 54 k-points, bands at 7 k-points, spin-polarised): 1.7 to 2.1 min each on 16 vCPUs.", "PBEsol+U single point, 2 runs (5 atoms, 16 k-points, spin-polarised): 6 to 8 s each on 4 vCPUs.", "PBEsol+U search for the lowest filling of the orbitals (5 atoms, 16 k-points, spin-polarised, light settings): 21 s on 4 vCPUs (Intel Xeon).", "r²SCAN+rVV10 single point with independent-particle optics, 2 runs (5 atoms, 216 k-points, spin-polarised): 83 s (1 k-point for the optics, 21 empty bands) and 5.3 min (40 empty bands, k·p interpolation between the k-points) on 4 vCPUs (Intel Xeon).", "Together these used 91 vCPU-minutes."]}}